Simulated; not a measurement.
{"formula": "NSe2Cl3", "space_group": "P2_1/c", "property": "orbital make-up of the electronic states", "method": {"name": "r²SCAN+rVV10, with Löwdin's projections of the states", "program": "our DFT code", "known_error": "In our tests on 61 crystals, our DFT code and VASP agreed within 0.05 eV on a centre and 1 point on a share nine times in ten, but another choice of orbitals often changes a share by 10 to 60% of itself, and typically moves a centre by 0.1 eV, or by 0.3 for an early metal's d and 0.7 for a metal's p."}, "notes": ["Our DFT code projects the states on free atoms' orbitals, made orthogonal by Löwdin's method, and our own script averages over energy, so counts and shares are approximate.", "A shell's centre is the mean energy of the middle 80% of its filled states, over all its element's atoms, and its marks are the means around their 10% and 90% points. Its count includes its share of the bonds, so a formally empty shell has one too.", "What a shell has below the lowest energy that is counted, as in the 2s bands of N, O and F, is left out, so its count can be short.", "Energies are from the valence-band top, and states are counted down to −12 eV. A shell may have gaps between its marks, so its centre is a mean and needn't be a level. Weight in a distant band can pull a mark far out, and the centre too.", "The shares of the highest filled and the lowest empty state are means over any states that are degenerate with them. Those within 0.3 eV can differ, since a flatter band nearby can outweigh that state.", "The rest of the states lies in shells that aren't named, such as most elements' outer s, or in no orbital, as between the atoms.", "These states are calculated without spin–orbit coupling, which would split Se 4p."], "caution": "The crystal's structure or ground state is in some doubt; see the notes after the results.", "values": {"filled_shells": {"N 2p": {"electrons_per_atom": 3.4, "centre_eV": -3.86, "lower_mark_eV": -6.2, "upper_mark_eV": -1.5}, "Se 4p": {"electrons_per_atom": 3.0, "centre_eV": -4.04, "lower_mark_eV": -6.7, "upper_mark_eV": -0.5}, "Cl 3p": {"electrons_per_atom": 5.3, "centre_eV": -2.34, "lower_mark_eV": -5.1, "upper_mark_eV": -1.2}}, "shares_within_0.3_eV_of_the_valence_band_top_percent": {"Se 4p": 65, "Cl 3p": 33, "N 2p": 1, "the rest": 1}, "shares_within_0.3_eV_of_the_conduction_band_bottom_percent": {"Se 4p": 48, "N 2p": 39, "Cl 3p": 10, "the rest": 3}, "shares_of_the_highest_filled_state_percent": {"Se 4p": 67, "Cl 3p": 32, "the rest": 1}, "shares_of_the_lowest_empty_state_percent": {"Se 4p": 47, "N 2p": 41, "Cl 3p": 8, "the rest": 4}}, "structure": {"cell": {"a": 8.906, "b": 8.66, "c": 7.685, "beta": 92.74}, "sites": [["N", "4e", 0.2186, 0.0013, 0.3056], ["Se", "4e", 0.2801, 0.5277, 0.5977], ["Se", "4e", 0.3209, 0.1154, 0.4553], ["Cl", "4e", 0.1004, 0.6866, 0.5109], ["Cl", "4e", 0.1598, 0.0882, 0.6667], ["Cl", "4e", 0.5152, 0.1627, 0.2083]], "relaxed_in": "r²SCAN+rVV10", "starting_structure": "a calculated one from the Materials Project"}, "ground_state": {"method": "r²SCAN+rVV10", "program": "our DFT code", "energy_above_hull_meV_per_atom": 266, "magnetic_order": "none"}, "notes_on_the_results": {"notes": ["The remaining notes are on the crystal's structure and ground state.", "In our tests on crystals of molecules, so narrow a gap in r²SCAN+rVV10 was typically 25 to 40% narrower than HSE06's, which may itself be too narrow."]}, "run_times": {"this_property": ["Our DFT code, r²SCAN+rVV10 single point with density of states (24 atoms, 4×4×4 k-mesh, 392-point k-mesh for the density of states): 2.0 min on 16 vCPUs (Intel Xeon)."]}}